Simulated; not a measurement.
{"material": "amorphous As₃₆Ge₁₁Se₅₃", "family": "selector and phase-change alloys", "design": {"base": "Se", "second": "Ge", "second_percent": 11, "third": "As", "third_percent": 36, "fourth": null, "fourth_percent": 0}, "nominal_atomic_percent": {"As": 36.0, "Ge": 11.0, "Se": 53.0}, "method": "A learned potential (a NEP) cooled 6 melts of about 100 atoms (starting temperature 1200 K) at 0.7 K/ps, under 0.3 GPa, and another, PET-MAD, annealed them. r²SCAN+rVV10 then relaxed each glass's atoms and volume at 0 K. The melts were cooled under a load, which was chosen to bring six trial glasses near their measured densities. So fast a quench leaves more disorder than a real glass has, and the composition may really crystallise or unmix. VASP then calculated the cells in r²SCAN+rVV10 at one k-point, without spin. A cell counts as relaxed if no force is over 0.15 eV/Å. A learned potential proposes how the ions follow a strain or a field, and directions in which it slides are pinned. That can leave one cell's modulus a fifth too high. The moduli are Voigt's averages, an upper bound. Neighbours are counted within 0.4 Å of the sum of their covalent radii but not across four-membered rings, and their means are over the atoms. The mean bond length averages each kind of bond's median. The formation energy is from the elements' crystals and molecules, whose runs had their own cutoff and k-meshes, with no correction. The electrons' responses are plain r²SCAN's. The spectrum is of independent electrons on a finer mesh, with the empty bands raised by HSE06's shift. Tauc's line is fitted where α is 100,000 to 400,000 per cm. The index is at 1550 nm, from that spectrum alone. The index leaves out the defects' absorption, below the Tauc gap or under 0.25 eV in r²SCAN. A nearly gapless cell's index can be a fifth from the others'.", "check_against_measurements": {"summary": "Against measurements on chalcogenide films and glasses, this method's mean error, and its root-mean-square error in a change, were: density 3% low and 4% (32 cases, and 1 with no value); Young's modulus 14% low and 20% (32 cases); index 7% high and 11% (18 cases); dielectric constant κ 4% high and 24% (8 cases, and 2 with no value); Tauc gap 22% low and 29% (27 cases). Over amorphous materials of all sorts, they were 1% high and 2% for 50 bond lengths, and 1% high and 13% for 53 coordination numbers. Between like materials the Tauc gap did no better than predicting no change. There were too few cases to judge dielectric constant κ. No formation energy or thermal conductivity was compared.", "properties": {"density": {"bar": "met", "least_change_taken_as_resolved": "10%"}, "Young's modulus": {"bar": "missed, with an error in a change of 20%, against a bar of 13% and 44% for predicting no change", "least_change_taken_as_resolved": "22%"}, "refractive index": {"bar": "missed, with an error in a change of 11%, against a bar of 3.5% and 22% for predicting no change", "least_change_taken_as_resolved": "13%"}, "mean bond length": {"bar": "missed, with an error in a change of 2.7% among films, against a bar of 2% and 22% for predicting no change", "least_change_taken_as_resolved": "4%"}, "mean coordination number": {"bar": "missed, with an error in a change of 13% (15% among films), against a bar of 10% and 69% for predicting no change", "least_change_taken_as_resolved": "17%"}}, "failed": {"Tauc gap, between like materials": "an error in a change of 29%, against a bar of 9% and 24% for predicting no change"}}, "remarks": ["Tauc's line is fitted to the cells' mean r²SCAN spectrum of independent electrons, raised by that much, where α is 100,000 to 400,000 cm⁻¹."], "density_g_per_cm3": {"mean": 4.376, "standard_error": 0.025, "cells": 6}, "youngs_modulus_gpa": {"mean": 16.566, "standard_error": 0.729, "cells": 6}, "refractive_index": {"mean": 2.838, "standard_error": 0.039, "cells": 4}, "static_dielectric_constant": {"mean": 10.871, "standard_error": 0.604, "cells": 4}, "tauc_gap_ev": {"mean": 1.488, "standard_error": 0.089, "cells": 4}, "mean_coordination": {"mean": 2.59, "standard_error": 0.004, "cells": 6}, "mean_bond_length_angstrom": {"mean": 2.425, "standard_error": 0.002, "cells": 6}, "formation_energy_ev_per_atom": {"mean": -0.078, "standard_error": 0.004, "cells": 6}, "reuss_lower_bound_on_youngs_modulus_gpa": 14.777, "neighbours": {"As": {"As": {"number": 1.102, "median_distance_angstrom": 2.511}, "Ge": {"number": 0.097, "median_distance_angstrom": 2.48}, "Se": {"number": 1.815, "median_distance_angstrom": 2.422}}, "Ge": {"As": {"number": 0.318, "median_distance_angstrom": 2.48}, "Se": {"number": 3.682, "median_distance_angstrom": 2.382}}, "Se": {"As": {"number": 1.233, "median_distance_angstrom": 2.422}, "Ge": {"number": 0.764, "median_distance_angstrom": 2.382}}}, "spectrum": {"note": "Near and below the gap it includes the defect states that so fast a quench leaves.", "photon_energy_ev": [0.5, 1.0, 1.5, 2.0, 2.5, 3.0, 3.5, 4.0, 4.5], "epsilon_2": [0.0, 0.119, 0.683, 2.109, 4.277, 6.819, 8.227, 8.965, 9.382]}, "notes_on_the_results": {"remarks": ["HSE06's highest filled and lowest empty levels at Γ, which may be a defect's, lie 1.02, 1.78, 1.07, 1.51 eV apart in the cells. It puts the six levels on each side of the gap 0.48 eV further apart, on average, than r²SCAN does.", "The cells' own indices are 2.922, 2.771, 2.886, 2.771, and those cells' mean density is 4.402 g/cm³."]}, "run_times": ["melt and quench on a learned NEP in LAMMPS, and an anneal on PET-MAD-S 1.6, 6 runs (100 atoms): 1,006 to 1,145 s each on 4 vCPUs (AMD EPYC).", "r²SCAN+rVV10 relaxation in VASP, 6 runs (100 atoms): 427 to 1,272 s each on 16 vCPUs (AMD EPYC, Intel Xeon).", "r²SCAN response to a field in VASP, 4 runs (100 atoms): 1,973 to 3,527 s each on 16 vCPUs (AMD EPYC).", "r²SCAN+rVV10 force constants in VASP, 4 runs (100 atoms): 603 to 709 s each on 16 vCPUs (AMD EPYC, Intel Xeon).", "r²SCAN+rVV10 elastic constants in VASP, 6 runs (100 atoms): 716 to 1,679 s each on 16 vCPUs (AMD EPYC, Intel Xeon).", "HSE06 levels in VASP, 4 runs (100 atoms): 214 to 267 s each on 16 vCPUs (AMD EPYC, Intel Xeon).", "r²SCAN optical spectrum in VASP, 4 runs (100 atoms): 646 to 1,584 s each on 16 vCPUs (AMD EPYC, Intel Xeon)."]}